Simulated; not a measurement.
{"property": "segregation of a dopant, solute or vacancy to a planar fault", "host": "Al", "host_structure": "fcc", "fault": "intrinsic stacking fault on (1 1 1)", "guest": "Pt on a site of Al", "series": ["Guests on sites of Al at the intrinsic stacking fault on (1 1 1) in fcc Al"], "definition": "A segregation energy is that of the cell with the guest at a site, less that with it at the reference, 12.7 Å from the fault's middle. A negative one means that the fault binds the guest.", "method": "r²SCAN in VASP 6.6.1, with plane waves and PAW, in a fixed periodic cell of 132 sites, in which the faults lie 25 Å apart and the guest 9.8 Å from its images. The learned potential PET-MAD, which knows no charge, relaxed 15 starts, with the guest or its neighbours pushed off each site. r²SCAN relaxed every atom, from each ideal site, with no shake to break a start's symmetry. It took the PAW files Al and Pt, and our own optimiser moved the atoms. Any Bader charges are critic2's, on VASP's grid, and any moments are within the PAW spheres. The plane waves had a cutoff of 350 eV, with Gaussian smearing of 0.2 eV, and energies are taken to zero width. It was relaxed on 4×4×1 k-points, and its energy is on 10×10×3. Each final structure was run with and without spin, on the coarser mesh, and the lower state kept. PBEsol and RPBE repeated the main sites as single points on r²SCAN's structures, at 350 and 350 eV. The structures were scaled by 1.007 for PBEsol and 1.018 for RPBE, which brings the pure host to that functional's own volume. There is no spin–orbit coupling, and no vibration or temperature. Neighbours are listed out to 3.44 Å, or to 1.22 times the nearest one's distance if that is more. The clean fault's and the perfect crystal's values are from smaller cells, with their own meshes and cutoffs.", "known_errors": "No segregation energy has been checked directly. The changes that they imply in an intrinsic fault's energy missed their check against four measured alloys of Cu and Ag, with 5 to 10% of solute: all fell, as measured, but the median error was 75% (8 mJ/m²), and the three of Cu fell too far. Wider or longer cells, or denser k-meshes, moved the energies of ten substitutional solutes in nonmagnetic elemental metals by 0.005 eV (5%) on average, and at most by 0.02. Larger cells weren't tried in compounds. A search with three times the starts and no symmetry changed one of 13 cases drawn at random, none of them an interstitial, by over 0.01 eV. That was Ni in TiN, by 0.06, which can leave its site in several directions. A metal's expansion is an estimate, corrected by the finer mesh's stress and a guessed stiffness, and can differ by 0.05 Å from its relaxed structure's. Any checks and tests that are quoted were made in another program, our DFT code, on like cells. On six nonmagnetic solutes in metals, the two programs' segregation energies differed on average by 0.005 eV (6%) in r²SCAN, and 0.006 (9%) in PBEsol and RPBE.", "segregation_energy_on_the_site_nearest_the_fault's_middle_eV": {"r2SCAN": 0.058, "PBEsol": 0.06, "RPBE": 0.054}, "agreement": "The methods agree on the sign. They span 0.006, or 10% of their mean size.", "lowest_site_near_the_fault": {"height_ang": -5.78, "segregation_energy_eV": {"r2SCAN": -0.054, "PBEsol": -0.063, "RPBE": -0.064}}, "sites": [{"height_ang": -1.17, "segregation_energy_eV": {"r2SCAN": 0.058, "PBEsol": 0.06, "RPBE": 0.054}, "r2SCAN": {"without_the_guest": {"stacking": "hexagonal", "neighbours_ang": "6 Al at 2.821, 3 Al at 2.832, 3 Al at 2.846"}, "neighbours_ang": "3 Al at 2.694, 6 Al at 2.787, 3 Al at 2.902", "move_off_the_site_ang": 0.13, "bader_charge_e": -3.2, "segregation_on_the_coarser_mesh_eV": 0.087}}, {"height_ang": -3.48, "segregation_energy_eV": {"r2SCAN": 0.111, "PBEsol": 0.097, "RPBE": 0.089}, "r2SCAN": {"without_the_guest": {"stacking": "cubic", "neighbours_ang": "3 Al at 2.816, 6 Al at 2.821, 3 Al at 2.832"}, "neighbours_ang": "3 Al at 2.710, 6 Al at 2.785, 3 Al at 2.875", "move_off_the_site_ang": 0.1, "bader_charge_e": -3.2, "segregation_on_the_coarser_mesh_eV": 0.14}}, {"height_ang": -5.78, "segregation_energy_eV": {"r2SCAN": -0.054, "PBEsol": -0.063, "RPBE": -0.064}, "r2SCAN": {"without_the_guest": {"stacking": "cubic", "neighbours_ang": "3 Al at 2.816, 9 Al at 2.821"}, "neighbours_ang": "3 Al at 2.742, 6 Al at 2.784, 3 Al at 2.822", "move_off_the_site_ang": 0.06, "bader_charge_e": -3.3, "segregation_on_the_coarser_mesh_eV": -0.047}}, {"height_ang": -10.39, "segregation_energy_eV": {"r2SCAN": -0.019}, "r2SCAN": {"without_the_guest": {"stacking": "cubic", "neighbours_ang": "12 Al at 2.822"}, "neighbours_ang": "3 Al at 2.779, 9 Al at 2.785", "move_off_the_site_ang": 0.01, "bader_charge_e": -3.3, "segregation_on_the_coarser_mesh_eV": -0.014}}, {"height_ang": -12.69, "role": "the reference", "stands_at_eV": 0.0, "r2SCAN": {"without_the_guest": {"stacking": "cubic", "neighbours_ang": "12 Al at 2.822"}, "neighbours_ang": "12 Al at 2.784", "move_off_the_site_ang": 0.0, "bader_charge_e": -3.3}}], "change_in_the_fault's_energy_for_each_percent_of_those_sites_mJ_per_m2": {"about": "It's an estimate for dilute guests spread at random, with no segregation. One part sums the energies on the 6 atomic planes of Al nearest the fault, and is uncertain by about 2.7, from the reference alone. The other is from the clean fault's energies in our DFT code under biaxial strains of ±2%, as each per cent changes the lattice by −0.095%, taken as alike along all axes.", "r2SCAN": 5.3, "its_parts": {"from_the_sites": 5.3, "from_the_lattice": 0.0}}, "relaxation_volume_at_the_reference_from_the_cell's_pressure_r2SCAN_ang3": -4.5, "clean_fault_r2SCAN": {"energy_mJ_per_m2": 161, "expansion_along_the_normal_ang": 0.05, "volume_for_each_site_ang3": 15.9}, "perfect_crystal_r2SCAN": {"space_group": "Fm-3m (225)", "unstrained_cell_to_which_the_indices_refer": {"a_ang": 3.989, "b_ang": 3.989, "c_ang": 3.989, "alpha": 90.0, "beta": 90.0, "gamma": 90.0}, "bulk_modulus_at_fixed_shape_and_sites_GPa": 93}, "structures_r2SCAN": {"about": "The atoms are those nearest the guest, in Å from it, with z along the fault's normal.", "cell_ang": [[8.462, -4.885, 0.0], [0.0, 9.771, 0.0], [0.0, 0.0, 25.387]], "at_a_height_of_-1.17_ang": ["Pt 0.000 0.000 0.000", "Al 1.402 0.809 -2.153", "Al 0.000 -1.619 -2.153", "Al -1.402 0.809 -2.153", "Al 1.377 2.419 0.133", "Al 2.784 -0.017 0.133", "Al -1.407 -2.402 0.133", "Al 1.407 -2.402 0.133", "Al -2.784 -0.017 0.133", "Al -1.377 2.419 0.133", "Al 1.390 0.802 2.418", "Al 0.000 -1.605 2.418", "Al -1.390 0.802 2.418", "Al -2.854 -1.648 -2.182", "Al 2.854 -1.648 -2.182", "Al 0.000 3.295 -2.182", "Al -2.834 -1.636 2.461", "Al 2.834 -1.636 2.461", "Al 0.000 3.273 2.461", "Al 0.000 0.000 4.734", "Al -1.412 -0.815 -4.449", "Al 0.000 1.630 -4.449", "Al 1.412 -0.815 -4.449", "Al 2.799 3.244 -2.161", "Al 4.209 0.802 -2.161", "Al -1.410 -4.046 -2.161", "Al 1.410 -4.046 -2.161", "Al -4.209 0.802 -2.161", "Al -2.799 3.244 -2.161", "Al 4.226 2.440 0.134"], "at_the_reference": ["Pt 0.000 0.000 0.000", "Al 1.393 0.804 -2.270", "Al -1.393 -0.804 2.270", "Al 1.393 -0.804 2.270", "Al 0.000 -1.609 -2.270", "Al 0.000 1.609 2.270", "Al -1.393 0.804 -2.270", "Al 1.392 2.411 0.000", "Al 2.785 0.000 0.000", "Al -1.392 -2.411 0.000", "Al 1.392 -2.411 0.000", "Al -2.785 0.000 0.000", "Al -1.392 2.411 0.000", "Al 2.844 1.642 2.302", "Al -2.844 -1.642 -2.302", "Al 0.000 -3.284 2.302", "Al 2.844 -1.642 -2.302", "Al -2.844 1.642 2.302", "Al 0.000 3.284 -2.302", "Al 1.409 0.814 4.574", "Al -1.409 -0.814 -4.574", "Al 0.000 -1.627 4.574", "Al 1.409 -0.814 -4.574", "Al -1.409 0.814 4.574", "Al 0.000 1.627 -4.574", "Al -4.210 -0.805 2.290", "Al 2.802 3.244 -2.290", "Al -2.802 -3.244 2.290", "Al 4.210 0.805 -2.290", "Al -1.408 -4.049 -2.290"]}, "run_times": ["r²SCAN relaxation of the perfect crystal, in VASP (1 atoms): 258 s on 16 vCPUs (AMD EPYC).", "r²SCAN relaxation of a fault, with single points of it and of the perfect crystal, in VASP (11 atoms): 968 s on 32 vCPUs (AMD EPYC).", "a search of a guest's sites and forms on the learned potential PET-MAD (132 atoms): 59 s on 16 vCPUs (AMD EPYC).", "r²SCAN runs of the wide cell without a guest, in VASP, 2 runs (132 atoms): 2,730 to 4,060 s each on 32 vCPUs (AMD EPYC).", "r²SCAN relaxation and single point of a guest at one site, in VASP, 5 runs (132 atoms): 3,305 to 6,028 s each on 32 vCPUs (AMD EPYC).", "PBEsol search for the perfect crystal's volume, in VASP (1 atoms): 50 s on 16 vCPUs (AMD EPYC).", "PBEsol single points on r²SCAN's structures, in VASP, 4 runs (132 atoms): 1,457 to 2,993 s each on 32 vCPUs (AMD EPYC).", "RPBE search for the perfect crystal's volume, in VASP (1 atoms): 55 s on 16 vCPUs (AMD EPYC).", "RPBE single points on r²SCAN's structures, in VASP, 4 runs (132 atoms): 1,826 to 4,683 s each on 32 vCPUs (AMD EPYC, Intel Xeon)."]}